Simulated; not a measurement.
{"formula": "KCo5Se8", "space_group": "C2/m", "property": "Bader charges", "method": {"name": "r²SCAN, with Bader's analysis of the density", "program": "our DFT code", "known_error": "In our tests on over 100 crystals, our DFT code's and VASP's mean charges of an element differed by 0.01 e in the median, and by about 0.3 e at most, in perchlorates, where our DFT code's match a calculation with all the electrons."}, "notes": ["Sites are numbered by element in the order of the structure's list, and are given only where an element's atoms differ by 0.05 e or more.", "A Bader charge is not an oxidation state: in a salt it's usually smaller, and in an alloy it also counts how the atoms share the space.", "Our own script averages the atoms' charges, and gives any maximum of the density on a bond between two like atoms of a non-metal or metalloid to those atoms."], "caution": "The crystal's structure or ground state is in some doubt; see the notes after the results.", "structure": {"cell": {"a": 18.247, "b": 3.528, "c": 8.505, "beta": 105.93}, "sites": [["K", "2a", 0, 0, 0], ["Co", "2d", 0, 0.5, 0.5], ["Co", "4i", 0.1596, 0, 0.4785], ["Co", "4i", 0.2041, 0, 0.8245], ["Se", "4i", 0.0758, 0, 0.642], ["Se", "4i", 0.2608, 0, 0.3462], ["Se", "4i", 0.3241, 0, 0.0161], ["Se", "4i", 0.4138, 0, 0.6674]], "relaxed_in": "r²SCAN", "starting_structure": "a calculated one from the Alexandria database"}, "values": {"mean_charges_e": {"K": 0.82, "Co": 0.6, "Se": -0.48}, "charges_of_unlike_sites_e": {"Se1": -0.45, "Se2": -0.52, "Se3": -0.42, "Se4": -0.52}, "mean_basin_volumes_Å3": {"K": 21.5, "Co": 10.3, "Se": 23.8}}, "ground_state": {"method": "r²SCAN", "program": "our DFT code", "energy_above_hull_meV_per_atom": 21, "magnetic_order": "none"}, "notes_on_the_results": {"notes": ["The remaining notes are on the crystal's structure and ground state.", "In r²SCAN, a gap as narrow as this crystal's is often half the real one, or less."]}, "run_times": {"this_property": ["Our DFT code, r²SCAN single point with Bader charges (14 atoms, 192 k-points): 26 s on 16 vCPUs (Intel Xeon)."]}}